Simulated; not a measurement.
{"formula": "KZnGaCl4", "space_group": "P2_1/m", "property": "refractive index and optical absorption", "method": {"name": "r²SCAN+rVV10 by independent particles, moved to HSE06's gap, without excitons, local fields, phonons or spin–orbit coupling", "program": "dft", "known_error": "In our tests on 54 crystals with direct gaps over 1.2 eV, it missed the refractive index measured below the gap by 3% on average, while Abbe numbers were about a quarter too high, and absorption near the edge was often only half the measured."}, "notes": ["The onsets rest on HSE06's gap, which is too narrow in such halides, and leave out excitons, which lower a real edge and so take back part of that error. In our tests on five, that gap lay from 1.5 eV under the measured edge of absorption to 0.3 above it.", "Coordinates of k are in the reciprocal axes of the conventional cell.", "The remaining notes are on the crystal's structure and ground state.", "The gap of a halide in r²SCAN+rVV10 is typically 25 to 35% too narrow, by our tests."], "caution": "Some of these results are doubtful; see the notes after them.", "values": {"refractive_index_at_long_wavelengths": 1.82, "electronic_permittivity": 3.32, "refractive_index_at_589_nm": 1.87, "refractive_index_at_589_nm_by_polarisation": {"along b": 1.83, "at 38° from a": 1.86, "at 19° from c": 1.9}, "birefringence_at_long_wavelengths": 0.06, "birefringence_at_589_nm": 0.068, "abbe_number": 26, "onset_of_direct_absorption_at_1_per_μm_eV": 5.01, "onset_above_band_gap_eV": 0.24, "onset_of_direct_absorption_at_10_per_μm_eV": 5.24, "direct_absorption_at_589_nm_per_μm": 0, "efficiency_of_an_ideal_solar_cell_0.5_μm_thick_by_direct_absorption_percent": 0.0}, "structure": {"cell": {"a": 6.649, "b": 6.84, "c": 8.586, "beta": 109.02}, "sites": [["K", "2e", 0.2012, 0.25, 0.0308], ["Zn", "2e", 0.7902, 0.25, 0.2218], ["Ga", "2e", 0.2763, 0.25, 0.5491], ["Cl", "2e", 0.5637, 0.25, 0.3655], ["Cl", "2e", 0.6332, 0.25, 0.9468], ["Cl", "4f", -0.0268, 0.4986, 0.7104]], "relaxed_in": "r²SCAN+rVV10", "starting_structure": "a calculated one from the Alexandria database"}, "ground_state": {"method": "r²SCAN+rVV10", "program": "dft", "energy_above_hull_meV_per_atom": 83, "magnetic_order": "none"}, "notes_on_the_results": {"notes": ["Every transition is moved up by 0.64 eV, which makes the least direct gap 5.01 eV, as in HSE06. The band gap in HSE06 is 4.77 eV, and without phonons nothing is absorbed between the two.", "The transition across r²SCAN+rVV10's least direct gap, at a point near k = (0.02, 0, 0.47), is allowed: its Kane energy 2|p|²/m is 1.34 eV, as a mean over polarisations. Another strong transition lies only 0.04 eV higher, and isn't counted.", "Some polarisation reaches 1 per μm at 5.01 eV, and at 5.27 eV all of them do, a spread of 0.25 eV. The first polarisation lies at 3° from c and the last nearly perpendicular to the bc plane, 89° apart.", "Up to 12 eV, the mean ε₂, smoothed by 0.1 eV, has peaks of 5.1 at 6.1 eV, 3.2 at 7.2 eV and 4.0 at 10.1 eV."]}, "run_times": {"this_property": ["HSE06 single point with band energies (14 atoms, 20 k-points, bands at 10 k-points): 23 s on 16 vCPUs (Intel Xeon).", "r²SCAN+rVV10 single point with independent-particle optics (14 atoms, 48 k-points, 24-point k-mesh for the optics, 129 bands, k·p interpolation between the k-points): 99 s on 4 vCPUs (Intel Xeon).", "r²SCAN+rVV10 single point with independent-particle optics (14 atoms, 48 k-points, 1 k-point for the optics, 34 empty bands): 45 s on 4 vCPUs (Intel Xeon).", "Together these used 16 vCPU-minutes."]}}